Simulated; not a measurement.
{"formula": "SnO2", "space_group": "Pbcn", "property": "point defect", "of": {"defect": "N on O's site"}, "method": {"name": "HSE06 supercell at one k-point, with the atoms held where r²SCAN left them after a search in PBEsol, and corrected for its size", "program": "VASP 6.6.1, with our DFT code for the band gap and the permittivities, and pydefect 0.10.1 for the correction"}, "notes": ["Charges from +3 to −1 were calculated, in a supercell of 96 atoms whose images lie 11.1 Å apart. There, at one mean-value k-point, away from Γ, VASP relaxed 16 defect structures with PBEsol, and then, with r²SCAN, the best at each charge that the defect held. A relaxation stops, often at its first step in the second functional, once it is predicted to gain under 4 meV more in the first or 8 meV in the second, and that gain is counted. One that runs out of steps may have up to 50 meV left. The size correction (after Kumagai and Oba) uses a static permittivity of 11.4 to 12.0 by axis.", "Each charge's spin was chosen at a k-point that splits degenerate levels, and in PBEsol unless another came close there, so a higher one may be the true one. Only the nearest neighbours are listed, so longer bonds may be left out.", "The remaining notes are on the crystal's structure and ground state.", "The gap of an oxide of Zn, Cd, In or tetravalent Sn in r²SCAN is often half the real one."], "caution": "Some of these results are doubtful; see the notes after them.", "structure": {"cell": {"a": 4.731, "b": 5.745, "c": 5.239}, "sites": [["Sn", "4c", 0, 0.1651, 0.25], ["O", "8d", 0.2298, 0.1077, 0.5789]], "relaxed_in": "r²SCAN", "starting_structure": "a calculated one from the Open Quantum Materials Database"}, "values": {"host_band_gap_eV": 3.13, "stable_charges": null, "transition_levels": [{"charges": "+3/+2", "above_valence_band_eV": 0.79, "below_conduction_band_eV": 2.34}, {"charges": "+2/0", "above_valence_band_eV": null, "below_conduction_band_eV": null}, {"charges": "0/-1", "above_valence_band_eV": 2.84, "below_conduction_band_eV": 0.29}]}, "ground_state": {"method": "r²SCAN", "program": "our DFT code", "energy_above_hull_meV_per_atom": 17, "magnetic_order": "none"}, "notes_on_the_results": {"notes": ["VASP then ran HSE06 on five of the defect's structures and on the perfect cell, with the atoms held. Those are the states that were stable in r²SCAN or might become so, and the hybrid hasn't tested any other charge. The valence-band top is the perfect cell's highest level, moved by r²SCAN's step from its k-point to the true top, and the gap of 3.1 eV is HSE06's by our DFT code. These values leave out spin–orbit coupling, which hardly changes the ground state's gap.", "The study in r²SCAN has these doubts. The closed shell at a charge of +1 came out unstable beside a stable open one, from whose structure it wasn't started. So a lower form or spin of it may have been missed, and its energy and levels aren't settled. That charge may be the lowest in mid-gap, so the energy there isn't settled. The hybrid ran only on its structures, so a level beside a charge of +1 isn't settled here either.", "As the Fermi level rises through the gap, the defect's charge seems to go from +3 to +2, then 0, then −1. (+3/+2) lies 0.79 eV above the valence-band top and 2.34 eV below the conduction-band bottom. (+2/0) isn't settled, and came out 1.44 eV above the valence-band top and 1.70 eV below the conduction-band bottom. It takes more than one electron at once (negative U), and there the charge +1 lies 0.10 eV higher. (0/−1) lies 2.84 eV above the valence-band top and 0.29 eV below the conduction-band bottom.", "Counting from the valence-band top, the study from r²SCAN's energies, in the same gap, has (+3/+2) at 0.79 eV; (+2/0) at 1.38 eV; (0/−1) at 2.93 eV. Not all of that study's levels are settled.", "At a charge of −1, it has 3 Sn at 2.00 to 2.05 Å, where O had 3 Sn at 2.04 to 2.11 Å. At a charge of 0, with one unpaired electron and 80% of the atoms' spin on one N, it has 3 Sn at 2.07 to 2.13 Å, where O had 3 Sn at 2.04 to 2.11 Å. At a charge of +2, with one unpaired electron and 83% of the atoms' spin on one N and one O, it has 1 O at 1.38 Å and 1 Sn at 2.15 Å, where O had 3 Sn at 2.04 to 2.11 Å (of which 2 Sn are now 2.47 to 2.50 Å away), and lies 0.7 Å off the site, and one O atom has moved 0.9 Å towards the defect's site. At a charge of +3, with two unpaired electrons and 59% of the atoms' spin on one N, it has 1 O at 1.27 Å, where O had 3 Sn at 2.04 to 2.11 Å (of which 3 Sn are now 2.30 to 2.71 Å away), and lies 0.9 Å off the site, and one O atom has moved 0.8 Å towards the defect's site.", "At a charge of +3, HSE06 leaves a force of 1.3 eV/Å, net of any in the perfect cell, on an atom, so that state might gain up to some tenths of an eV by relaxing.", "In the study in r²SCAN, the last hole at a charge of +3 is bound hardly more deeply, if at all, than one that traps itself in the perfect crystal, which gains 0.66 eV with its self-interaction avoided. So it may belong or pass to the host, and that charge may not be stable. HSE06 often makes so wide a gap too narrow, by a few tenths of an eV or, in the widest, by over 2 eV, so levels may lie further from one edge or both than is given, and one just inside the true gap may be missed.", "The remaining notes are on the crystal's structure and ground state.", "The crystal lies 17 meV per atom above another structure of this formula, one from the Materials Project in space group P4_2/mnm."], "on_the_method": {"known_error": "Only two deep acceptors' levels were checked, which were 0.06 and 0.13 eV deeper than measured."}}, "run_times": {"this_property": ["Our DFT code, r²SCAN single point (12 atoms, 72 k-points): 7 s on 4 vCPUs (Intel Xeon Platinum 8488C).", "Our DFT code, HSE06 single point with band energies (12 atoms, 64 k-points, bands at 2 k-points): 21 s on 16 vCPUs (Intel Xeon 6975P-C).", "Our DFT code, r²SCAN single point with band energies (12 atoms, 128 k-points, bands at 4 k-points): 5 s on 4 vCPUs (AMD EPYC).", "Our DFT code, r²SCAN DFPT Γ-point phonons, permittivity and Born charges with their ground state (12 atoms, 120 k-points, further k-points of its own for the field's response): 2.6 min on 4 vCPUs (Intel Xeon 6975P-C).", "pydefect, finite-size charge corrections, 21 runs: 2 to 3 s each on 4 vCPUs, summing to 51 s.", "Its runs, timed or not, include those on the perfect crystal, and the semilocal search for the defect's structures."]}}